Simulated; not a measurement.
{"formula": "SrPdP2O7", "space_group": "Imma", "property": "orbital make-up of the electronic states", "method": {"name": "r²SCAN, with Löwdin's projections of the states", "program": "our DFT code", "known_error": "In our tests on 61 crystals, our DFT code and VASP agreed within 0.05 eV on a centre and 1 point on a share nine times in ten, but another choice of orbitals often changes a share by 10 to 60% of itself, and typically moves a centre by 0.1 eV, or by 0.3 for an early metal's d and 0.7 for a metal's p."}, "notes": ["Our DFT code projects the states on free atoms' orbitals, made orthogonal by Löwdin's method, and our own script averages over energy, so counts and shares are approximate.", "A shell's centre is the mean energy of the middle 80% of its filled states, over all its element's atoms, and its marks are the means around their 10% and 90% points. Its count includes its share of the bonds, so a formally empty shell has one too.", "Energies are from the valence-band top, and states are counted down to −12 eV. A shell may have gaps between its marks, so its centre is a mean and needn't be a level. Weight in a distant band can pull a mark far out, and the centre too.", "The shares of the highest filled and the lowest empty state are means over any states that are degenerate with them. Those within 0.3 eV can differ, since a flatter band nearby can outweigh that state.", "The rest of the states lies in shells that aren't named, such as most elements' outer s, or in no orbital, as between the atoms. Most metals' empty p shells aren't projected on, so their neighbours' counts and shares take in part of that weight.", "The empty d shell of Sr is projected on for the shares, and not for the counts.", "The d shell of Sr is wide enough to take in part of the neighbours' states, so its weight in the filled states can be too high."], "caution": "Some of these results are doubtful; see the notes after them.", "values": {"filled_shells": {"Pd 4d": {"electrons_per_atom": 8.6, "centre_eV": -2.75, "lower_mark_eV": -6.6, "upper_mark_eV": -1.1}, "P 3p": {"electrons_per_atom": 1.1, "centre_eV": -7.32, "lower_mark_eV": -10.5, "upper_mark_eV": -4.1}, "O 2p": {"electrons_per_atom": 5.0, "centre_eV": -5.01, "lower_mark_eV": -8.5, "upper_mark_eV": -2.7}}, "shares_within_0.3_eV_of_the_valence_band_top_percent": {"Pd 4d": 78, "O 2p": 15, "the rest": 6}, "shares_within_0.3_eV_of_the_conduction_band_bottom_percent": {"Pd 4d": 55, "O 2p": 33, "P 3p": 2, "Sr 4d": 1, "the rest": 9}, "shares_of_the_highest_filled_state_percent": {"Pd 4d": 79, "O 2p": 15, "the rest": 6}, "shares_of_the_lowest_empty_state_percent": {"Pd 4d": 56, "O 2p": 29, "P 3p": 3, "Sr 4d": 1, "the rest": 10}}, "structure": {"cell": {"a": 5.973, "b": 13.434, "c": 7.449}, "sites": [["Sr", "4a", 0, 0, 0], ["Pd", "4c", 0.25, 0.25, 0.25], ["P", "8h", 0, 0.1437, 0.553], ["O", "4e", 0, 0.25, 0.6533], ["O", "8h", 0, 0.0629, 0.6891], ["O", "16j", 0.2147, 0.1416, 0.4372]], "relaxed_in": "r²SCAN", "starting_structure": "a calculated one from the Materials Project"}, "ground_state": {"method": "r²SCAN", "program": "our DFT code", "energy_above_hull_meV_per_atom": 0, "magnetic_order": "none"}, "notes_on_the_results": {"notes": ["What a shell has below the lowest energy that is counted, as in the 2s bands of N, O and F, is left out, so its count can be short. That limit may run through a band here, so the marks and centres of P 3p may depend on it.", "The remaining notes are on the crystal's structure and ground state.", "The crystal's relaxation began in space group Pnma with 44 atoms in the primitive cell, and ended within 0.03 Å of the higher symmetry of space group Imma.", "In our tests on compounds of Rh, Ir, Pd, Pt or Au with oxygen or a halogen, so narrow a gap in r²SCAN was typically 45 to 65% narrower than HSE06's, which may itself be too wide."]}, "run_times": {"this_property": ["Our DFT code, r²SCAN single point with density of states, 2 runs (22 atoms, 6×6×6 k-mesh, 10×10×10 k-mesh for the density of states): 37 to 39 s each on 16 vCPUs (AMD EPYC).", "Of these, the runs added for the analysis of the shells (methods run: r²SCAN) used 10 vCPU-minutes.", "Of these, the runs added for the analysis of the band edges (methods run: r²SCAN) used 9.9 vCPU-minutes.", "A calculation may also rest on runs that weren't added for it."]}}